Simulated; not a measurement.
{"formula": "DyPdBi", "space_group": "F-43m", "property": "Pockels effect", "method": {"name": "r²SCAN perturbation theory for χ⁽²⁾, the Raman tensors, the Born charges and the vibrations at Γ, in a clamped cell at 0 K and at low optical frequency", "program": "Our DFT code, with our own scripts for combining those by Veithen, Gonze and Ghosez's formula", "known_error": "The error of these figures isn't known, since our tests against measurement counted no such run."}, "notes": ["A direction in square brackets is a lattice vector's.", "The remaining notes are on the crystal's structure and ground state.", "Dy is calculated as trivalent, with its 4f electrons held in the core, so their moment and levels are left out. Its PAW file is pslibrary's, regenerated with an added f projector that was set by agreement with VASP.", "Without spin–orbit coupling, the gap in r²SCAN of a compound of Pb, Bi or Po can be far wider than the real one, as it is in PbTe and Bi₂Te₃.", "The ground state's values with spin–orbit coupling are our DFT code's without it, plus the changes that VASP finds in r²SCAN, since our DFT code can't add it with our PAW files that hold 4f electrons in the core."], "caution": "Some of these results are doubtful; see the notes after them.", "values": {"largest_r_pm_per_V": null, "largest_n3r_pm_per_V": null, "largest_n3r_over_the_permittivity_along_the_field_pm_per_V": null}, "structure": {"cell": {"a": 6.668}, "sites": [["Dy", "4a", 0, 0, 0], ["Pd", "4c", 0.25, 0.25, 0.25], ["Bi", "4b", 0.5, 0.5, 0.5]], "relaxed_in": "r²SCAN", "starting_structure": "a calculated one from the Materials Project"}, "ground_state": {"method": "r²SCAN", "program": "our DFT code", "energy_above_hull_meV_per_atom": 0, "magnetic_order_without_4f_moments": "none"}, "notes_on_the_results": {"notes": ["This run failed a check, so its figures are only in these notes, as calculated, and aren't given as values. In r²SCAN the gap is only 0.09 eV, under our limit of 0.3 eV, below which a response of third order may be far off. In r²SCAN the least direct gap is only 0.09 eV, under our limit of 0.7 eV, below which a response of third order depends strongly on the gap, and may not be converged. In r²SCAN the gap is only 0.09 eV, under our limit of 0.1 eV, below which the response to a field may not be converged.", "The electrons' response keeps r²SCAN's own gap, which is about 0.1 eV on its k-mesh, though a mesh can miss the band edges. The cell is clamped, as above its acoustic resonances, so the part that a piezoelectric strain adds is left out.", "r in pm/V, with its electrons' and its ions' parts in brackets, and x, y and z along a, b and c: r₄₁ = +107 (+104, +2.72), and symmetry gives the rest.", "The largest coefficient for any polarisation of the light and direction of the field is 123 pm/V, for light polarised along [111] and a field along [111]. The clamped permittivity along that field is 27.3.", "Of that coefficient, taken as positive, the electrons give +120 pm/V and the ions +3.14. The ions' largest parts come from the vibrations at 119 cm⁻¹ (+4.65 pm/V, with its kinetic energy 52% on Bi and 45% on Dy) and 138 cm⁻¹ (−1.51 pm/V, with 74% on Pd and 21% on Dy).", "The electrons' refractive index n at low frequency is 4.988. A field E changes the refractive index n by −n³rE/2.", "The product n³r reaches 15315 pm/V, for about the same light and field as r.", "The ratio of n³r to the clamped permittivity along the field reaches 560 pm/V, for about the same light and field as r.", "Spin–orbit coupling, which this response leaves out, closes the crystal's calculated gap, and if it closes the real one these values don't hold."]}, "run_times": {"this_property": ["Our DFT code, r²SCAN DFPT Raman tensors and χ⁽²⁾ with their ground state (3 atoms, 5×5×5 k-mesh, 10×10×10 non-uniform k-mesh for the field's response in a reduced basis): 3.0 min on 16 vCPUs (AMD EPYC).", "Our DFT code, r²SCAN DFPT Γ-point phonons, permittivity and Born charges with their ground state (3 atoms, 8×8×8 k-mesh, 10×10×10 non-uniform k-mesh for the field's response in a reduced basis): 4.4 min on 4 vCPUs (Intel Xeon).", "Together these used 65 vCPU-minutes."]}}